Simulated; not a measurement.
{"material": "amorphous Al₆₀Si₂₃Ta₁₇ oxide", "nominal_atomic_percent": {"Al": 21.54, "O": 64.09, "Si": 8.26, "Ta": 6.1}, "how_its_cells_were_made": "The learned potential PET-MAD-S 1.6 cooled 6 melts of about 101 atoms (starting temperature 3400 to 4200 K) at 75 to 91 K/ps, with its pressure corrected to DFT's, to 45% of their starting temperature, and then to 300 K in a few ps. VASP, in r²SCAN+rVV10 without spin, then relaxed each glass's atoms and volume at 0 K. Springs kept the hot anions from pairing. So fast a quench leaves more disorder than a real glass has, and the composition may really crystallise or unmix.", "cell": "Number 6 of 6. One cell's values scatter about the glass's.", "atoms_in_the_cell": {"Al": 22, "O": 64, "Si": 8, "Ta": 6}, "structure": {"method": "A learned potential's quench, last relaxed in r²SCAN+rVV10 by our DFT code.", "cubic_cell_side_angstrom": 10.729, "positions_angstrom": {"Al": [[7.39, 9.01, 1.42], [10.19, 6.98, 3.06], [6.35, 3.41, 7.05], [7.24, 5.77, 8.77], [10.68, 8.03, 7.72], [1.75, 6.08, 9.77], [0.86, 2.94, 9.76], [8.78, 3.1, 8.08], [9.19, 3.26, 2.69], [5.32, 1.95, 4.57], [8.75, 0.72, 2.78], [2.8, 9.07, 0.14], [3.18, 7.01, 1.7], [3.25, 5.31, 3.78], [6.91, 0.74, 8.81], [7.41, 8.57, 8.67], [2.86, 6.97, 6.9], [0.8, 4.89, 1.56], [5.55, 7.16, 0.31], [6.24, 9.85, 6.1], [6.08, 7.18, 6.14], [7.93, 1.64, 5.49]], "O": [[5.56, 5.87, 9.45], [1.17, 1.62, 6.07], [4.93, 3.87, 7.88], [6.73, 8.27, 10.24], [2.47, 2.32, 9.51], [10.51, 0.54, 2.82], [8.32, 5.96, 10.12], [8.09, 9.86, 2.96], [7.04, 7.15, 7.67], [0.09, 3.54, 2.25], [6.42, 6.02, 4.85], [9.91, 8.28, 6.15], [3.71, 1.83, 5.21], [1.16, 4.57, 10.54], [6.32, 0.66, 5.37], [9.16, 8.33, 8.82], [1.0, 6.56, 6.92], [0.29, 6.91, 9.24], [2.25, 10.52, 4.34], [10.44, 6.37, 1.39], [0.3, 6.17, 4.27], [8.6, 3.11, 9.8], [4.49, 3.12, 0.58], [8.84, 0.04, 5.42], [2.6, 5.43, 5.4], [10.65, 1.71, 10.51], [6.65, 7.33, 1.82], [2.42, 8.39, 2.74], [8.23, 0.54, 9.91], [8.53, 2.1, 3.87], [7.67, 4.48, 7.68], [7.29, 8.53, 5.53], [3.82, 0.48, 1.26], [1.43, 9.88, 0.96], [6.42, 4.58, 1.99], [3.02, 10.68, 6.91], [4.18, 4.02, 3.13], [4.63, 6.31, 6.94], [3.03, 10.29, 9.57], [6.74, 9.98, 7.83], [2.49, 8.09, 5.56], [4.98, 8.64, 5.81], [4.16, 6.86, 3.54], [2.93, 5.58, 8.58], [4.42, 5.77, 1.03], [0.05, 3.16, 8.16], [0.91, 9.46, 8.04], [4.78, 9.89, 3.38], [6.3, 10.36, 1.21], [8.55, 7.32, 3.58], [0.41, 4.14, 5.78], [9.05, 8.65, 0.84], [4.26, 8.29, 0.8], [5.59, 1.6, 2.89], [8.61, 1.94, 1.45], [9.31, 2.48, 6.42], [3.14, 8.2, 8.15], [6.48, 3.07, 5.36], [2.17, 5.63, 2.38], [8.67, 4.85, 3.14], [5.34, 1.22, 9.34], [7.3, 1.98, 7.62], [10.6, 8.7, 3.41], [2.16, 7.32, 0.2]], "Si": [[9.05, 1.77, 10.6], [4.86, 4.28, 1.67], [0.18, 2.78, 6.55], [5.19, 0.21, 2.2], [2.49, 9.68, 8.11], [2.55, 0.84, 5.64], [0.98, 5.62, 5.58], [4.5, 5.35, 8.28]], "Ta": [[9.56, 7.27, 10.48], [1.1, 10.01, 2.76], [7.17, 5.95, 3.17], [8.96, 9.04, 4.77], [3.88, 1.54, 10.39], [3.66, 8.58, 4.24]]}}, "density": {"method": "The volume that VASP's r²SCAN+rVV10 gave after the learned potential's quench.", "known_error": "It was 4% from the measured density (root mean square) in 45 oxide glasses and dense films.", "g_per_cm3": 3.94}, "thermal_conductivity": {"method": "Calculated by the harmonic theory of Allen and Feldman, in r²SCAN+rVV10 without spin, by our plane-wave PAW DFT code. That relaxed the cell's atoms again at its volume, to 0.003 eV/Å, and found its force constants by perturbation theory, at 500 eV and Γ. They were interpolated to 4×4×4 wavevectors, with the long-ranged forces of the Born charges. A mode's diffusivity sums its couplings to the others by the heat flux, and we gave that sum's delta function a Gaussian's standard deviation of 1.4 meV, which is four spacings of the lower half of the modes. The modes have Bose–Einstein statistics, and the structure is frozen at every temperature. Anharmonicity, the long free paths of sound waves, any electrons' heat and a film's interfaces are left out.", "known_error": "It usually reads low, and it failed its check on films. For about 55 bulk oxide glasses at room temperature, it gave a median 0.8 of the measured value, and 0.65 to 1.1 for eight in ten. About a quarter of those were measured as diffusivities, which we multiplied by our own heat capacities. For 19 oxide and nitride films the median was 0.8 too, but that range was 0.5 to 1.6, and it predicted the changes between one laboratory's films no better than assuming none. In–Zn and In–Ga–Zn oxides read 0.45 to 0.75, and no oxide of Hf or Zr could be checked. Other temperatures are nearly unchecked, and the cold values can be much lower still, as Si₃N₄'s was at 100 K.", "at_300_k_w_per_m_k": 0.926, "along_x_y_and_z_at_300_k_w_per_m_k": [0.991, 0.878, 0.91], "by_temperature_w_per_m_k": {"100 K": 0.414, "150 K": 0.608, "200 K": 0.748, "250 K": 0.85, "300 K": 0.926, "400 K": 1.03, "500 K": 1.09, "600 K": 1.13}}, "dielectric_response": {"method": "Perturbation theory in r²SCAN+rVV10 by our DFT code, on a shifted 2×2×2 mesh, with the ions' part from the harmonic modes at Γ. One soft mode can dominate that part in a cell.", "known_error": "These weren't themselves checked against measurements. In 356 oxide cells both constants were a median 2% above those of a method in VASP, whose static constant erred by about 25% against measured oxides. That one was 1.6 to 1.8 times too high for five of nine films with much La or Zr, and only 0.4 to 0.6 of the four highest measured constants, those of Nb₂O₅, SrTa₂O₆, LaLuO₃ and a bismuth borate.", "electronic_dielectric_constant": 2.86, "static_dielectric_constant": 8.4, "mean_born_charges_e": {"Al": 2.88, "O": -1.87, "Si": 3.35, "Ta": 4.88}}, "run_times": ["r²SCAN+rVV10 relaxation, perturbation theory with a field and Allen–Feldman sums in our DFT code (100 atoms): 378 s on 16 vCPUs (AMD EPYC)."]}